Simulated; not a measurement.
{"formula": "La4CoRu", "space_group": "P2_1/c", "property": "electric field gradients and quadrupole couplings", "method": {"name": "r²SCAN", "program": "dft", "known_error": "In our tests on 74 crystals, 83 quadrupole couplings of various elements lay typically 10% from the measured ones, and within 25% four times in five, though small ones can be far off."}, "notes": ["The gradients are for atoms at rest. Vzz is the tensor's principal value of largest size. A coupling is the size of eQVzz/h, for the isotope's tabulated quadrupole moment Q (Stone, IAEA, INDC(NDS)-0833, 2021). A site's number counts its element's sites in the structure's order.", "The remaining notes are on the crystal's structure and ground state.", "r²SCAN puts the magnetic metals Cr, Fe and Co too low in energy beside many of their compounds, so one that has been made can seem unstable, most of all where that element is among its competing phases."], "caution": "Some of these results are doubtful; see the notes after them.", "values": {"sites": {"La1": {"Vzz_1e21_V_per_m2": 1.75, "asymmetry": 0.32, "isotope": "139La", "quadrupole_coupling_size_MHz": 8.7, "highest_NQR_line_MHz": 1.85}, "La2": {"Vzz_1e21_V_per_m2": 3.41, "asymmetry": 0.91, "isotope": "139La", "quadrupole_coupling_size_MHz": 17.0, "highest_NQR_line_MHz": 3.32}, "Co": {"Vzz_1e21_V_per_m2": -3.94, "asymmetry": 0.62, "Vzz_axis": "towards a neighbouring La", "isotope": "59Co", "quadrupole_coupling_size_MHz": 40.0, "highest_NQR_line_MHz": 8.22}, "Ru": {"Vzz_1e21_V_per_m2": -3.76, "asymmetry": 0.73, "isotope": "101Ru", "quadrupole_coupling_size_MHz": 41.8, "highest_NQR_line_MHz": 11.6}}}, "structure": {"cell": {"a": 7.911, "b": 6.633, "c": 7.892, "beta": 115.65}, "sites": [["La", "4e", 0.1588, 0.2141, 0.3206], ["La", "4e", 0.3336, 0.7107, 0.6513], ["Co", "2a", 0, 0, 0], ["Ru", "2d", 0.5, 0, 0.5]], "relaxed_in": "r²SCAN", "starting_structure": "a calculated one from the Alexandria database"}, "ground_state": {"method": "r²SCAN", "program": "dft", "energy_above_hull_meV_per_atom": 74, "magnetic_order": "none"}, "notes_on_the_results": {"notes": ["By Löwdin's projections, Co's d orbitals hold 8.02 electrons, and dxy + dx²−y² − (dxz + dyz)/2 − dz² is +0.06, with z along the axis of Vzz. These counts move charge from anions to cations, so they compare only between sites with like neighbours, and to about 0.03 electron. A positive imbalance makes Vzz more positive, but uneven p orbitals, which aren't counted, often outweigh it.", "At La1, La2 and Ru, a coarser mesh of k-points may change the gradient by up to a quarter, or by 0.04 × 10²¹ V/m² where it is small.", "Where the asymmetry is near 1, Vzz's sign and axis say little."]}, "run_times": {"this_property": ["r²SCAN single point with electric field gradients, 2 runs (12 atoms): 22 s (240 k-points) and 40 s (512 k-points) on 16 vCPUs (AMD EPYC).", "r²SCAN single point (12 atoms, 240 k-points): 27 s on 16 vCPUs (AMD EPYC).", "Together these used 24 vCPU-minutes."]}}